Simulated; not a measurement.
{"formula": "NbWZn4", "space_group": "F-43m", "property": "Bader charges", "method": {"name": "r²SCAN, with Bader's analysis of the density", "program": "our DFT code", "known_error": "In our tests on over 100 crystals, our DFT code's and VASP's mean charges of an element differed by 0.01 e in the median, and by about 0.3 e at most, in perchlorates, where our DFT code's match a calculation with all the electrons."}, "notes": ["A Bader charge is not an oxidation state: in a salt it's usually smaller, and in an alloy it also counts how the atoms share the space.", "Our own script averages the atoms' charges, and gives any maximum of the density on a bond between two like atoms of a non-metal or metalloid to those atoms.", "Electrons between the atoms, as in an electride, count as an atom's unless the density has a maximum there.", "The values leave out spin–orbit coupling."], "structure": {"cell": {"a": 6.97}, "sites": [["Nb", "4a", 0, 0, 0], ["W", "4c", 0.25, 0.25, 0.25], ["Zn", "16e", 0.6246, 0.6246, 0.6246]], "relaxed_in": "r²SCAN", "starting_structure": "a calculated one from the Alexandria database"}, "values": {"mean_charges_e": {"Nb": 0.94, "W": -0.12, "Zn": -0.2}, "mean_basin_volumes_Å3": {"Nb": 15.1, "W": 19.3, "Zn": 12.6}}, "ground_state": {"method": "r²SCAN", "program": "our DFT code", "energy_above_hull_meV_per_atom": 49, "magnetic_order": "none"}, "run_times": {"this_property": ["Our DFT code, r²SCAN single point with Bader charges (6 atoms, 1,024 k-points): 28 s on 4 vCPUs (Intel Xeon)."]}}